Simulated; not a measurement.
{"formula": "CaFeIrC2", "space_group": "Cm", "property": "electric field gradients and quadrupole couplings", "method": {"name": "r²SCAN", "program": "dft", "known_error": "These runs use the DFT code's usual PAW data, as the ground state did."}, "notes": ["The gradients are for atoms at rest. Vzz is the tensor's principal value of largest size. A coupling is the size of eQVzz/h, for the isotope's tabulated quadrupole moment Q (Stone, IAEA, INDC(NDS)-0833, 2021). A site's number counts its element's sites in the structure's order.", "Spin–orbit coupling is left out, which can move the gradients at and beside Ir. In our tests it moved some heavy elements' by next to nothing, and Bi's in Bi₂Se₃ by over half.", "The gradients are those of the magnetic state, whose order, uneven filling of the orbitals or slight distortion can give a site a gradient or an asymmetry that the structure's symmetry forbids. Where it makes a site's atoms differ, the largest is given. An NQR line leaves out the hyperfine field of that order, which would split it.", "The remaining notes are on the crystal's structure and ground state.", "r²SCAN can give a metal moments that are too large, or that the real one lacks, and can choose the wrong order."], "caution": "Some of these results are doubtful; see the notes after them.", "structure": {"cell": {"a": 10.788, "b": 3.521, "c": 3.713, "beta": 107.14}, "sites": [["Ca", "2a", 0, 0, 0], ["Fe", "2a", 0.2337, 0, 0.7317], ["Ir", "2a", 0.7583, 0, 0.2496], ["C", "2a", 0.3446, 0, 0.2301], ["C", "2a", 0.6631, 0, 0.6421]], "relaxed_in": "r²SCAN", "starting_structure": "a guess, made by putting other elements into a structure that a learned potential had relaxed, and scaling its cell"}, "values": {"sites": {"Ca": {"Vzz_1e21_V_per_m2": -3.04, "asymmetry": 0.17, "isotope": "43Ca", "quadrupole_coupling_size_MHz": 3.0, "highest_NQR_line_MHz": 0.641}, "Fe": {"Vzz_1e21_V_per_m2": -4.0, "asymmetry": 0.65}, "Ir": {"Vzz_1e21_V_per_m2": 22.1, "asymmetry": 0.46, "Vzz_axis": "at 64° to its shortest bond (to C)", "isotope": "191Ir", "quadrupole_coupling_size_MHz": 436, "highest_NQR_line_MHz": 226}, "C1": {"Vzz_1e21_V_per_m2": 1.23, "asymmetry": 0.31}, "C2": {"Vzz_1e21_V_per_m2": -2.33, "asymmetry": 0.44}}}, "ground_state": {"method": "r²SCAN", "program": "dft", "energy_above_hull_meV_per_atom": 395, "magnetic_order": "antiferromagnetic"}, "notes_on_the_results": {"notes": ["By Löwdin's projections in the DFT code, Ir's d orbitals hold 7.71 electrons, and dxy + dx²−y² − (dxz + dyz)/2 − dz² is −0.34, with z along the axis of Vzz. These counts move charge from anions to cations, so they compare only between sites with like neighbours, and to about 0.03 electron. A positive imbalance makes Vzz more positive, but uneven p orbitals, which aren't counted, often outweigh it.", "The gradient at Ir is less sure than the known error says.", "At Ca, Fe, C1 and C2, a coarser mesh of k-points may change the gradient by up to a quarter, or by 0.04 × 10²¹ V/m² where it is small.", "The remaining notes are on the crystal's structure and ground state.", "The crystal's relaxation began in space group I-4m2 with 5 atoms in the primitive cell, and didn't keep that symmetry."]}, "run_times": {"this_property": ["r²SCAN single point with electric field gradients (10 atoms, 3,240 k-points, spin-polarised): 4.1 min on 16 vCPUs (Intel Xeon).", "r²SCAN single point with electric field gradients on a coarser k-mesh as a check (10 atoms, 1,620 k-points, spin-polarised): 2.3 min on 16 vCPUs (Intel Xeon).", "r²SCAN single point (10 atoms, 800 k-points, spin-polarised): 63 s on 16 vCPUs (AMD EPYC).", "Together these used 2.0 vCPU-hours."]}}